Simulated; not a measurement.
{"formula": "Sr3CuAg", "space_group": "C2/m", "property": "optical response and colour of a metal", "method": {"name": "r²SCAN", "program": "dft", "known_error": "In our tests on 21 metals, its reflectance near 633 nm missed the measured one by 4 percentage points in the median, but by 19 to 28 in copper, TiN and AuAl₂, and in an earlier test by 38 in VN."}, "notes": ["The spectrum is that of independent particles, without local fields or spin–orbit coupling. The free electrons' damping isn't calculated, but taken as 0.1 eV. The transitions between bands are smeared by 0.1 eV, and their lifetimes, which would smooth peaks and dips, are left out.", "A reflectance is a flat surface's at normal incidence, and the colour is that of its mirror reflection in daylight. They and ε are means over polarisations. The film is free-standing and has that mean ε, and the sunlight is AM1.5G. The sphere is far smaller than the wavelength, and a value for a range is a mean over photon energy.", "The lowest plasmon is taken as the first energy at which ε₁ rises through zero with an ε₂ under 2, or under 5 if that zero is sharp. The strongest peak of energy loss can lie far higher. Over 8 eV ε₁ often grazes zero, so the plasmon can be many eV wide, and another zero could have counted. Its energy hasn't been tested against measurement."], "values": {"unscreened_plasma_energy_of_free_electrons_eV": 2.69, "least_unscreened_plasma_energy_over_polarisations_eV": 2.21, "polarisation_of_plasmon_and_onset": "in the direction in which the crystal conducts best", "lowest_plasmon_eV": 8.1, "interband_onset_eV": null, "reflectance_percent": {"450 nm": 57, "550 nm": 64, "633 nm": 65, "650 nm": 65}, "permittivity_at_633_nm": {"ε1": -7.6, "ε2": 7.7}, "interband_ε2": {"0.5 eV": 79, "0.75 eV": 44, "1 eV": 25, "1.25 eV": 17, "1.5 eV": 12, "2 eV": 7.3, "3 eV": 3.0, "5 eV": 2.0}, "plasmonic_quality_−ε1/ε2_at_633_nm": 0.98, "colour_CIELAB": {"L*": 84, "a*": -1, "b*": 7, "C*": 7}, "sunlight_absorbed_by_an_opaque_piece_percent": 33, "daylight_through_a_10_nm_film_percent": 52, "width_of_hyperbolic_range_eV": 0.0, "absorption_of_a_small_sphere_in_water_um2_per_um3": {"400 to 700 nm": 55, "700 to 1350 nm": 7.0}, "mean_interband_ε2_from_800_to_2500_nm": 32}, "structure": {"cell": {"a": 18.156, "b": 4.295, "c": 9.411, "beta": 99.13}, "sites": [["Sr", "4i", 0.0594, 0, 0.3311], ["Sr", "4i", 0.2226, 0, 0.6983], ["Sr", "4i", 0.3951, 0, 0.0445], ["Cu", "4i", 0.2293, 0, 0.0409], ["Ag", "4i", 0.4275, 0, 0.4027]], "relaxed_in": "r²SCAN", "starting_structure": "a calculated one from the Alexandria database"}, "ground_state": {"method": "r²SCAN", "program": "dft", "energy_above_hull_meV_per_atom": 40, "magnetic_order": "none"}, "notes_on_the_results": {"notes": ["The free electrons' plasma energy is 2.69 eV (3.1 at 21° from a, 2.7 along b and 2.2 at 30° from c). The plasmon is given for light polarised in the direction in which the crystal conducts best. That polarisation's ε₁ first rises through zero at 3.98 eV, but with an ε₂ of 2.7 that is too damped to count as a plasmon. With such a loss a zero counts only if its width is under a fifth of its energy, and this one's width is 3.10 eV. The lowest zero that is sharp, or has little loss, is the plasmon at 8.10 eV.", "For light polarised in the direction in which the crystal conducts best, the ε₂ of the transitions between bands is already over 1 at 0.3 eV, the lowest energy that is looked at, so no onset is given. A clear window, in which it stays under 1 just above the plasmon, is looked for only where the plasmon lies under 5 eV.", "Between 0.5 and 5 eV, a small sphere of it in water absorbs with its most prominent peak at 2.82 eV, where its cross-section for each volume is 92 μm² per μm³ and ε is −2.2 + 2.4i for the polarisation that absorbs most. The sphere's plasmon needs ε₁ near −3.5 and a small ε₂.", "From 4.67 eV to 5.81 eV, ε₁ is negative for one polarisation and positive for another, and that is the widest of several such stretches. But to count as hyperbolic it has to be larger in size than ε₂ in both, and no such range is 0.05 eV wide. Within that stretch it comes nearest at 5.13 eV, where ε is −0.24 + 2.1i at 34° from a and 0.22 + 1.8i along b.", "r²SCAN puts the filled d bands of Cu and Ag too high, so any transitions from them begin too low, in a true metal by some tenths of an eV. Local fields would change ε most for light polarised perpendicular to its layers."]}, "run_times": {"this_property": ["r²SCAN single point with independent-particle optics (10 atoms, 160 k-points, 80-point k-mesh for the optics, 196 bands, k·p interpolation between the k-points): 55 s on 16 vCPUs (AMD EPYC)."]}}